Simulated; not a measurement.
{"formula": "HfZrZn2", "space_group": "Fm-3m", "property": "optical response and colour of a metal", "method": {"name": "r²SCAN", "program": "dft", "known_error": "In our tests on 21 metals, its reflectance near 633 nm missed the measured one by 4 percentage points in the median, but by 19 to 28 in copper, TiN and AuAl₂, and in an earlier test by 38 in VN."}, "notes": ["The spectrum is that of independent particles, without local fields or spin–orbit coupling. The free electrons' damping isn't calculated, but taken as 0.1 eV. The transitions between bands are smeared by 0.1 eV, and their lifetimes, which would smooth peaks and dips, are left out.", "A reflectance is a flat surface's at normal incidence, and the colour is that of its mirror reflection in daylight. They and ε are means over polarisations. The film is free-standing and has that mean ε, and the sunlight is AM1.5G. The sphere is far smaller than the wavelength, and a value for a range is a mean over photon energy.", "The lowest plasmon is taken as the first energy at which ε₁ rises through zero with an ε₂ under 2, or under 5 if that zero is sharp. The strongest peak of energy loss can lie far higher. Over 8 eV ε₁ often grazes zero, so the plasmon can be many eV wide, and another zero could have counted. Its energy hasn't been tested against measurement."], "structure": {"cell": {"a": 6.602}, "sites": [["Hf", "4a", 0, 0, 0], ["Zr", "4b", 0.5, 0.5, 0.5], ["Zn", "8c", 0.25, 0.25, 0.25]], "relaxed_in": "r²SCAN", "starting_structure": "a calculated one from the Alexandria database"}, "values": {"unscreened_plasma_energy_of_free_electrons_eV": 2.27, "lowest_plasmon_eV": 15.69, "interband_onset_eV": null, "reflectance_percent": {"450 nm": 56, "550 nm": 58, "633 nm": 56, "650 nm": 55}, "permittivity_at_633_nm": {"ε1": 7.4, "ε2": 28}, "interband_ε2": {"0.5 eV": 47, "0.75 eV": 41, "1 eV": 29, "1.25 eV": 24, "1.5 eV": 26, "2 eV": 28, "3 eV": 13, "5 eV": 6.9}, "colour_CIELAB": {"L*": 80, "a*": -2, "b*": 2, "C*": 2}, "sunlight_absorbed_by_an_opaque_piece_percent": 44, "daylight_through_a_10_nm_film_percent": 17, "absorption_of_a_small_sphere_in_water_um2_per_um3": {"400 to 700 nm": 13, "700 to 1350 nm": 4.3}, "mean_interband_ε2_from_800_to_2500_nm": 32}, "ground_state": {"method": "r²SCAN", "program": "dft", "energy_above_hull_meV_per_atom": 19, "magnetic_order": "none"}, "notes_on_the_results": {"notes": ["The mean ε₁ first rises through zero at 0.30 eV, but with an ε₂ of 75 that is too damped to count as a plasmon. The lowest zero that is sharp, or has little loss, is the plasmon at 15.69 eV.", "The mean ε₂ of the transitions between bands is already over 1 at 0.3 eV, the lowest energy that is looked at, so no onset is given. A clear window, in which it stays under 1 just above the plasmon, is looked for only where the plasmon lies under 5 eV.", "The absorption of a small sphere of it in water has no strong, clear peak between 0.5 and 5 eV, but rises to 76 μm² per μm³ by 5 eV. The sphere's plasmon needs ε₁ near −3.5 and a small ε₂."]}, "run_times": {"this_property": ["r²SCAN single point with independent-particle optics (4 atoms, 9×9×9 k-mesh, 64 bands, k·p interpolation between the k-points): 35 s on 4 vCPUs (Intel Xeon)."]}}